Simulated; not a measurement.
{"title": "Au dissolved in Ti₂N", "series": ["Au in conducting nitrides, between the sites", "Au in conducting nitrides, on a metal's site", "Au in conducting nitrides, on a non-metal's site", "Guests in Ti₂N, between the sites", "Guests in Ti₂N, on the N site", "Guests in Ti₂N, on the Ti site"], "method": "Plane-wave PAW DFT in our DFT code, in a neutral periodic cell of the ideal crystal, of fixed size, at 0 K, with no zero-point energy or spin–orbit coupling. The learned potential PET-MAD-S 1.6 proposed starting structures, and gives none of the values. r²SCAN relaxed them with quicker settings: a 2×2×2 k-mesh, a smearing of 0.2 eV, coarser grids, larger cores for a host's late metals, and plane waves that fade out around 390 eV. r²SCAN's energies are single points at those structures, on a 6×6×6 mesh (interpolated from a coarser one) with that cutoff at 510 eV and a search for lower electronic and magnetic states, and are extrapolated from a smearing of 0.1 eV to none. PBEsol, RPBE and optB86b-vdW gave single points on the coarse mesh, with spin only where r²SCAN has moments and with those structures stretched to each one's own lattice, and take r²SCAN's correction for the mesh.", "definitions": "A solution energy is that of putting one guest atom in the crystal, and is positive where that costs energy. The guest comes from face-centred cubic Au. A removed host atom goes to a reservoir at either of two limits. Each is where the host meets that pure element (hexagonal close-packed Ti; N₂ gas) or, if that comes first, where the other element's vacancies cost nothing. Each method has its own limits, which are named as in r²SCAN. These are outer bounds, which ignore antisites, the host's other compounds and any that the guest would form. A relaxation volume is by how much the defect would swell the crystal at a fixed shape (which the bulk modulus also assumes), from the cell's pressure. The strain energy is roughly what that swelling would take off the solution energy, and hasn't been taken off. A route's highest saddle includes the making of any vacancy, and so is its activation energy in equilibrium, along its easiest direction. Routes and sites that aren't listed aren't compared, and may be lower.", "known_errors": "These solution energies haven't been checked against measurements. Interstitials' barriers in compounds haven't been checked against measurements. In compounds, activation energies were on average 51% off the measured ones, and 9 of 10 were too high. That misses our mark for the values. In tests, a final mesh 1.6 times as dense moved 9 solution energies by 0.03 eV on average (0.9% of their size, and 0.06 eV at most). Cells of twice the size moved 15 solution energies by 0.05 eV on average (1.4% of their size, and 0.19 eV at most). VASP in our DFT code's place moved 9 solution energies by 0.01 eV on average (0.3% of their size, and 0.03 eV at most).", "doubts": ["Some of these results are doubtful; see the notes after them."], "host": {"name": "Ti₂N", "structure": "anti-rutile", "space_group": "P4_2/mnm (136)", "r²SCAN lattice constants, Å": [4.935, 4.935, 3.023], "r²SCAN bulk modulus, GPa": 217, "supercell": "96 sites, at least 11.57 Å from their images", "formation energy, eV per atom": {"r²SCAN": -1.47, "PBEsol": -1.47, "RPBE": -1.18, "optB86b-vdW": -1.45}, "r²SCAN chemical potentials, in eV from the pure elements'": {"Ti-rich": {"Ti": 0.0, "N": -4.4}, "N-rich": {"Ti": -2.2, "N": 0.0}}}, "sites": {"on the Ti site": {"solution energy, eV": {"against pure Ti": {"r²SCAN": 4.06, "PBEsol": 4.04, "RPBE": 3.78, "optB86b-vdW": 3.93}, "Ti-rich": {"r²SCAN": 4.06, "PBEsol": 4.04, "RPBE": 3.78, "optB86b-vdW": 3.93}, "N-rich": {"r²SCAN": 1.86, "PBEsol": 1.83, "RPBE": 2.0, "optB86b-vdW": 1.75}}, "agreement": "r²SCAN, PBEsol, RPBE and optB86b-vdW put its value against pure Ti from 3.78 to 4.06 eV, a spread of 7% of r²SCAN's value.", "in r²SCAN": {"guest's nearest atoms' distances, Å": {"N": [2.23, 2.46, 2.46], "Ti": [2.67, 2.67, 2.69, 2.69, 2.86]}, "guest's moment, μB": 0.0, "relaxation volume, Å³": 5.4, "those distances in the perfect crystal, Å": {"N": [2.07, 2.07, 2.07]}, "guest's distance from the site, Å": 0.68, "largest move of a host atom, Å": 0.22, "strain energy of the fixed cell, eV": 0.02, "atoms around the guest (x y z from it, Å)": "N -2.01 -0.96 0.00; N 0.74 1.73 -1.60; N 0.74 1.73 1.60; Ti -0.91 -1.99 -1.53; Ti -0.91 -1.99 1.53; Ti 2.20 0.21 -1.53; Ti 2.20 0.21 1.53; Ti 1.66 -2.33 0.00; Ti 1.63 2.60 0.00; Ti -0.29 0.58 -3.01; Ti -0.29 0.58 3.01; Ti -2.81 0.14 -1.48; Ti -2.81 0.14 1.48; N 3.13 -0.86 0.00; Ti -0.81 3.03 -1.51; Ti -0.81 3.03 1.51"}}, "on the N site": {"solution energy, eV": {"against pure N": {"r²SCAN": 8.21, "PBEsol": 8.25, "RPBE": 7.31, "optB86b-vdW": 8.06}, "Ti-rich": {"r²SCAN": 3.81, "PBEsol": 3.83, "RPBE": 3.76, "optB86b-vdW": 3.71}, "N-rich": {"r²SCAN": 8.21, "PBEsol": 8.25, "RPBE": 7.31, "optB86b-vdW": 8.06}}, "agreement": "r²SCAN, PBEsol, RPBE and optB86b-vdW put its value against pure N from 7.31 to 8.25 eV, a spread of 11% of r²SCAN's value.", "in r²SCAN": {"guest's nearest atoms' distances, Å": {"Ti": [2.26, 2.34, 2.34, 2.62]}, "guest's moment, μB": 0.0, "relaxation volume, Å³": 18.3, "those distances in the perfect crystal, Å": {"Ti": [2.07, 2.07, 2.07, 2.07, 2.07, 2.07]}, "guest's distance from the site, Å": 1.37, "largest move of a host atom, Å": 0.77, "strain energy of the fixed cell, eV": 0.19, "atoms around the guest (x y z from it, Å)": "Ti 2.25 -0.19 0.00; Ti -1.29 -0.48 -1.89; Ti -1.29 -0.48 1.89; Ti -1.51 2.15 0.00; Ti 1.06 -2.39 -1.55; Ti 1.06 -2.39 1.55; Ti -1.38 -2.79 0.00; Ti 1.09 2.52 -1.49; Ti 1.09 2.52 1.50; N -2.50 1.15 -1.54; N -2.50 1.15 1.54; N 2.64 1.11 -1.53; N 2.64 1.11 1.53; Ti 1.54 0.08 -3.00; Ti 1.54 0.08 3.00; N 0.06 -1.39 -3.10; N 0.06 -1.39 3.10; Ti -3.43 0.12 0.00"}}, "added, as an interstitial": {"solution energy, eV": {"r²SCAN": 4.87, "PBEsol": 4.78, "RPBE": 4.73, "optB86b-vdW": 4.6}, "agreement": "r²SCAN, PBEsol, RPBE and optB86b-vdW put it from 4.60 to 4.87 eV, a spread of 6% of r²SCAN's value.", "in r²SCAN": {"form": "The guest lies off the sites, 1.93 Å from the nearest.", "guest's nearest atoms' distances, Å": {"Ti": [2.37, 2.37, 2.37, 2.37, 2.84, 2.84, 2.84, 2.84], "N": [2.68, 2.68, 2.68, 2.68]}, "guest's moment, μB": 0.0, "relaxation volume, Å³": 17.5, "atoms around the guest (x y z from it, Å)": "Ti 1.79 -1.30 0.86; Ti 1.30 1.79 -0.86; Ti -1.30 -1.79 -0.86; Ti -1.79 1.30 0.86; N -0.01 -2.58 0.75; N 2.58 -0.01 -0.75; N 0.01 2.58 0.75; N -2.58 0.01 -0.75; Ti -0.98 -1.46 2.24; Ti 0.98 1.46 2.24; Ti 1.46 -0.98 -2.24; Ti -1.46 0.98 -2.24; N 2.50 -0.01 2.28; N -0.01 -2.50 -2.28; N -2.50 0.01 2.28; N 0.01 2.50 -2.28", "strain energy of the fixed cell, eV": 0.18}}}, "compared": {"Ti-rich": {"lowest of these sites": {"r²SCAN": "N site", "PBEsol": "N site", "RPBE": "N site", "optB86b-vdW": "N site"}, "each route's highest saddle over the guest on its lowest site, eV": {"as an interstitial": {"r²SCAN": 1.62, "PBEsol": 1.54, "RPBE": 1.51, "optB86b-vdW": 1.45}, "by Ti vacancies": {"r²SCAN": 4.94, "PBEsol": 5.2, "RPBE": 4.29, "optB86b-vdW": 4.97}}, "lowest of these routes": {"r²SCAN": "as an interstitial", "PBEsol": "as an interstitial", "RPBE": "as an interstitial", "optB86b-vdW": "as an interstitial"}}, "N-rich": {"lowest of these sites": {"r²SCAN": "Ti site", "PBEsol": "Ti site", "RPBE": "Ti site", "optB86b-vdW": "Ti site"}, "each route's highest saddle over the guest on its lowest site, eV": {"as an interstitial": {"r²SCAN": 3.57, "PBEsol": 3.54, "RPBE": 3.27, "optB86b-vdW": 3.4}, "by Ti vacancies": {"r²SCAN": 2.48, "PBEsol": 2.78, "RPBE": 2.5, "optB86b-vdW": 2.57}}, "lowest of these routes": {"r²SCAN": "by Ti vacancies", "PBEsol": "by Ti vacancies", "RPBE": "by Ti vacancies", "optB86b-vdW": "by Ti vacancies"}}}, "notes_on_the_results": {"doubts": ["The route by Ti vacancies has doubts, which its own record lists."]}, "run_times": ["r²SCAN relaxation of the perfect supercell, in our DFT code (96 atoms): 59 s on 16 vCPUs (AMD EPYC).", "r²SCAN single points at the full cutoff, on the fine mesh with a search for lower electronic states, and on the coarse mesh, in our DFT code, 7 runs (96 to 97 atoms): 645 to 1,129 s each on 16 vCPUs (AMD EPYC, AMD EPYC 9755, Intel Xeon).", "single points in PBEsol, RPBE, optB86b-vdW, in our DFT code, 4 runs (96 to 97 atoms): 85 to 538 s each on 8 vCPUs (AMD EPYC).", "relaxations of a reference crystal or molecule in each functional, in our DFT code, 8 runs (1 to 6 atoms): 7 to 43 s each on 8 vCPUs (AMD EPYC, Intel Xeon).", "a search for single sites' forms with the learned potential PET-MAD-S 1.6, which only proposes structures, 2 runs (96 atoms): 121 to 126 s each on 4 vCPUs (AMD EPYC).", "r²SCAN relaxations of one site, in our DFT code, 2 runs (96 atoms): 54 to 142 s each on 8 vCPUs (AMD EPYC).", "a search for forms and paths with the learned potential PET-MAD-S 1.6, which only proposes structures (97 atoms): 536 s on 8 vCPUs (Intel Xeon).", "a stretch of the search for the lowest path, which is many r²SCAN relaxations and elastic bands, in our DFT code (97 atoms): 1,677 s on 16 vCPUs (AMD EPYC)."]}